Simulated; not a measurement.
{"formula": "Li3VO4", "space_group": "Pnma", "property": "lattice thermal conductivity", "of": {"temperature_K": 300}, "method": {"name": "the phonons' Boltzmann equation with three-phonon, four-phonon and isotope scattering, and wave-like tunnelling between branches, on forces from r²SCAN", "program": "The DFT code, phono3py 4.13 and FourPhonon 1.3, with our own scripts for the force constants", "known_error": "In our test of r²SCAN near 300 K on 44 crystals that are bonded in three dimensions, it lay typically 13% above single crystals' measured values and 50% above polycrystals', and one in ten was off by a factor of 2."}, "notes": ["The conductivity is a mean over directions, for the perfect lattice as it is at 0 K, whether or not that survives to this temperature.", "The force constants were fitted to the forces in 46 randomly displaced supercells, with Born charges found by perturbation theory with r²SCAN.", "The strongest bonds set the cubic forces' share, which says little of a loosely held atom.", "The carriers' medians are weighted by the heat that each mode carries, and that of the free path needn't be the product of the other two. These medians follow whichever modes still carry the heat, so more scattering can raise them.", "Branches are counted from the lowest at each wavevector.", "The phonons' mesh has 147 wavevectors, and a listed mode's share of the heat is that of all its equivalent wavevectors together. The modes nearest Γ also stand for the longer waves that the mesh misses, so their shares, and those of the lowest frequencies, depend on the mesh.", "Tunnelling between branches is in the conductivity, and is left out of the shares of the heat and of the medians.", "The crystal is taken as perfectly ordered, and any mixing of its elements on one kind of site, as in a solid solution, would usually lower the conductivity, and greatly if their masses differ widely.", "An element's sites are numbered in the order in which the structure lists them.", "Wavevectors q are in the reciprocal axes of the conventional cell.", "The remaining notes are on the crystal's structure and ground state.", "In a chromate or an alkali metal's vanadate, the gap in r²SCAN can be too wide, as four were by 15 to 23% in our tests."], "structure": {"cell": {"a": 10.795, "b": 6.294, "c": 5.052}, "sites": [["Li", "4c", 0.079, 0.25, 0.1931], ["Li", "8d", 0.1665, 0.5042, 0.812], ["V", "4c", 0.4141, 0.25, 0.8169], ["O", "4c", 0.0635, 0.25, 0.7942], ["O", "4c", 0.4137, 0.25, 0.157], ["O", "8d", 0.1616, 0.5275, 0.2073]], "relaxed_in": "r²SCAN", "starting_structure": "a calculated one from the Materials Project"}, "values": {"conductivity_W_per_m_K": 12, "conductivity_by_axis_W_per_m_K": {"a": 10, "b": 14, "c": 13}, "isotopically_pure_conductivity_W_per_m_K": 12, "conductivity_in_100_nm_grains_W_per_m_K": 7.4, "conductivity_by_axis_within_one_100_nm_grain_W_per_m_K": {"a": 5.7, "b": 8.4, "c": 8.2}, "frequency_below_which_heat_is_carried_in_100_nm_grains_cm-1": {"50%": 93, "90%": 231}, "percent_of_heat_by_the_lowest_three_branches_in_100_nm_grains": 51, "lattice_thermal_diffusivity_mm2_per_s": 4.5, "isochoric_heat_capacity_MJ_per_m3_K": 2.73, "heat_carriers": {"median_free_path_nm": 55, "median_speed_km_per_s": 3.4, "median_lifetime_ps": 14, "percent_of_heat_capacity_that_carries_half_the_heat": 1.1}, "frequency_below_which_heat_is_carried_cm-1": {"50%": 78, "90%": 185}, "percent_of_heat_by_frequency_cm-1": {"0 to 50": 23, "50 to 100": 46, "100 to 150": 16, "150 to 200": 6, "200 to 250": 4, "250 to 300": 1, "over 300": 4}, "percent_of_heat_by_branch": {"1": 24, "2": 29, "3": 12, "4": 6, "5": 8, "6": 2, "7 to 96": 18}, "modes_that_carry_the_most_heat": [{"branch": 1, "at": "q = (0, 1/7, 0)", "equivalent_wavevectors": 2, "frequency_cm-1": 27, "speed_km_per_s": 3.7, "lifetime_ps": 130, "percent_of_heat": 3.3}, {"branch": 1, "at": "q = (1/3, 0, 0)", "equivalent_wavevectors": 2, "frequency_cm-1": 37, "speed_km_per_s": 3.4, "lifetime_ps": 76, "percent_of_heat": 2.8}, {"branch": 2, "at": "q = (0, 1/7, 1/7)", "equivalent_wavevectors": 4, "frequency_cm-1": 45, "speed_km_per_s": 3.7, "lifetime_ps": 47, "percent_of_heat": 2.8}, {"branch": 2, "at": "q = (0, 1/7, 0)", "equivalent_wavevectors": 2, "frequency_cm-1": 32, "speed_km_per_s": 4.2, "lifetime_ps": 82, "percent_of_heat": 2.8}, {"branch": 2, "at": "q = (0, 0, 1/7)", "equivalent_wavevectors": 2, "frequency_cm-1": 39, "speed_km_per_s": 4.0, "lifetime_ps": 62, "percent_of_heat": 2.7}, {"branch": 2, "at": "q = (1/3, 0, 1/7)", "equivalent_wavevectors": 4, "frequency_cm-1": 53, "speed_km_per_s": 3.7, "lifetime_ps": 40, "percent_of_heat": 2.6}, {"branch": 2, "at": "q = (1/3, 1/7, 0)", "equivalent_wavevectors": 4, "frequency_cm-1": 50, "speed_km_per_s": 3.8, "lifetime_ps": 37, "percent_of_heat": 2.6}, {"branch": 2, "at": "q = (1/3, 1/7, 1/7)", "equivalent_wavevectors": 8, "frequency_cm-1": 57, "speed_km_per_s": 3.6, "lifetime_ps": 23, "percent_of_heat": 2.5}], "heat_capacity_weighted_anharmonic_linewidth_percent_of_frequency": 1.5, "cubic_forces_at_classical_thermal_displacements_percent_of_harmonic": 17, "four_phonon_percent_of_heat_carrying_phonons_scattering": 7, "tunnelling_percent_of_conductivity": 5}, "ground_state": {"method": "r²SCAN", "program": "dft", "energy_above_hull_meV_per_atom": 5, "magnetic_order": "none"}, "notes_on_the_results": {"notes": ["The conductivity would be 8% higher without four-phonon scattering, and 1% lower in the relaxation-time approximation.", "Our own correction for the longest sound waves, which phono3py's mesh samples poorly, gives 16% of the conductivity.", "The grains' walls are taken to scatter every phonon. The conductivity in grains includes 0.57 W/(m K) of tunnelling, which was calculated again with the walls' scattering added to the modes' widths. The values by axis within one grain include tunnelling.", "Tunnelling isn't calculated again for the mean values without four-phonon scattering and with one isotope of each element, but is held at 0.57 W/(m K).", "By the fitted force constants, the lowest optical mode at Γ is 83 cm⁻¹, moving the atoms mostly along b, with 48% of its kinetic energy on O (27% on O3 and 11% on O1), 40% on V and 13% on Li; and the lowest mode of the waves that double the cell, at q = (1/2, 0, 0), is 53 cm⁻¹, moving the atoms mostly along b, with 47% of its kinetic energy on O (24% on O3 and 12% on O1), 38% on V and 15% on Li. A mode can be low because its atoms are heavy, so these shares needn't show which atom is held most loosely.", "A separate calculation of its harmonic spectrum, by frozen waves, found no imaginary mode at its own wavevectors.", "The remaining notes are on the crystal's structure and ground state.", "The crystal lies 5 meV per atom above another structure of this formula, a measured one (COD 1528868) in space group Pmn2_1."]}, "run_times": {"this_property": ["Drawing of randomly displaced supercells: 2 s on 4 vCPUs (Intel Xeon).", "r²SCAN single point, 44 runs: from 8 s (96 atoms, 3 k-points) to 26 s (160 atoms, 6 k-points) on 16 vCPUs (AMD EPYC), summing to 9.8 min.", "r²SCAN single point, 6 runs: from 17 s (128 atoms, 1 k-point) to 20 s (96 atoms, 2 k-points) on 4 vCPUs, summing to 1.9 min.", "r²SCAN DFPT permittivity and Born charges with their ground state (32 atoms, 36 k-points, further k-points of its own for the field's response): 14 s on 16 vCPUs (AMD EPYC).", "phono3py and FourPhonon, phonon Boltzmann transport with three-phonon scattering and randomly sampled four-phonon processes, after a fit of force constants to given forces (32 atoms, 147 three-phonon q-points): 6.0 min on 16 vCPUs (AMD EPYC).", "Together these used 4.4 vCPU-hours."]}}